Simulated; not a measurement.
{"formula": "WOI3", "space_group": "P4_2/mnm", "property": "a calculation that gave no result", "of": {"calculation": "magnetocrystalline anisotropy", "settings": {"functional": "r2SCAN", "self-consistent": false}}, "method": {"name": "magnetocrystalline anisotropy, for the crystal as relaxed in r²SCAN+U+rVV10 (U = 3 eV on W)", "program": "dft"}, "notes": ["The remaining notes are on the crystal's structure and ground state.", "The magnetic orders were compared without spin–orbit coupling, which is strong on W, and can change which is lowest.", "r²SCAN+U+rVV10 can choose the wrong magnetic order, or give one to a crystal that really has none.", "A U can give moments to a compound with one d electron that really has none, as it does the metal SrVO₃, and VO₂, whose ions really pair."], "caution": "The crystal's structure or ground state is in some doubt; see the notes after the results.", "structure": {"cell": {"a": 12.693, "c": 3.784}, "sites": [["W", "4f", 0.116, 0.116, 0], ["O", "4g", 0.3888, 0.6112, 0], ["I", "4g", 0.1075, 0.8925, 0], ["I", "8i", 0.1089, 0.3273, 0]], "relaxed_in": "r²SCAN+U+rVV10 (U = 3 eV on W)", "starting_structure": "a calculated one from the Materials Project"}, "ground_state": {"method": "r²SCAN+U+rVV10", "program": "dft", "energy_above_hull_meV_per_atom": 17, "magnetic_order": "antiferromagnetic"}, "notes_on_the_results": {"notes": ["The anisotropy is not settled, since the spins' response to spin–orbit coupling could not be solved in second variation. Self-consistent runs, which don't need that response, weren't made.", "The remaining notes are on the crystal's structure and ground state.", "Learned potentials relaxed some other structures of this formula and put them higher, and DFT didn't calculate them, so one may still be lower.", "A U works against bonds between atoms of Mo or W, and favours moments in their place. In this crystal, atoms of Mo or W have moments, and their polyhedra share edges or faces. Not all such neighbours really bond. But if these do, their moments, their couplings and the gap may be false, and a form with shorter bonds may be more stable. An oxide may also seem much more stable than it is: of 36 with such moments, the U lowered the energy above the hull in 28, and by over 100 meV per atom in 11.", "The gap in r²SCAN+U+rVV10 may be too narrow, but a U on Mo or W can also open a gap in a crystal that is really a metal."]}, "run_times": {"this_calculation": ["r²SCAN single point with force-theorem magnetic anisotropy, stopped by an error (20 atoms, 32 k-points, spin-polarised): 1.7 min on 16 vCPUs (AMD EPYC).", "r²SCAN single point, 2 runs (20 atoms, 32 k-points, spin-polarised): 2.4 to 2.6 min each on 4 vCPUs (AMD EPYC).", "pymatgen, Ewald sums of magnetic dipoles: 1 s on 4 vCPUs (AMD EPYC).", "Together these used 48 vCPU-minutes."]}}